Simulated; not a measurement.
{"subject": "Diffusion of one Ni adatom on Mo(211)", "series": ["Adatoms on Mo(211), in which the adatom changes", "Ni adatoms on metals' bcc (211) faces, in which the substrate's metal changes"], "substrate": "The cell has Mo₈₄ and one adatom, in 10.89 × 13.34 Å at 90°, and is 23.2 Å high. It was cut from the bcc crystal (a = 3.143 Å in r²SCAN+rVV10), with close-packed rows along x, and its lowest 36 atoms are held. The clean slab was relaxed in each semilocal method, also from one random shake, which found nothing lower by over 0.02 eV. No other reconstruction was tried, whatever the real face does.", "method": {"r²SCAN+rVV10": "Plane-wave PAW in the DFT code, with a cutoff of 510 eV (the middle of a smooth one), 3 × 3 k-points centred on Γ, Gaussian smearing of 0.15 eV extrapolated to zero, and a dipole correction. Spin is collinear, with a free moment. Each site and saddle is converged to 0.03 eV/Å on DFT's own forces, and each saddle's DFT curvature along its path is negative or nearly zero, unless a doubt says otherwise. Forces had an SCF tolerance of 1e-6 eV an atom, which is looser than the default. Each energy had the default, and the program's search for lower electronic states. In a magnetic slab that search keeps the order of the slab's moments.", "PBEsol": "Converged in the same way at its own lattice constant (-0.4%), with a cutoff of 420 eV. Its points began at r²SCAN+rVV10's, and it had no search of its own for other sites or paths.", "RPBE": "Converged in the same way at its own lattice constant (+1.0%), with a cutoff of 420 eV. Its points began at r²SCAN+rVV10's, and it had no search of its own for other sites or paths.", "search": "The learned potential PET-OMat-S v1.0.0, corrected to this case's 23 r²SCAN+rVV10 points, proposed the structures. From 9 unlike places it found 1 site and traced 2 paths between sites, and 1 exchange with one surface atom, of which DFT followed the lowest if it came within about 0.6 eV of the hops. Every energy here is DFT's, but which sites a saddle joins, and the stability of each point in other directions, rest on that corrected potential.", "left_out": "The energies have no zero-point or thermal part, and no spin–orbit coupling. The cell is neutral, and the surface has no defects but those named."}, "known_errors": ["Against 87 measured barriers on flat faces, mostly of metals, r²SCAN+rVV10's median error is 26% (0.08 eV), more often too high than too low, which misses our mark of 20%. Between cases that share an adatom or a substrate and differ by over 0.1 eV, it has the right order in 169 of 186 pairs, with a mean error of 47% of the mean difference. The measurements have errors too, and those of different laboratories sometimes differ severalfold. On the 67 that all three have, the median errors are 25% in r²SCAN+rVV10, 26% in PBEsol and 19% in RPBE.", "Against 26 measured adsorption energies of metal atoms, nearly all on metals, r²SCAN+rVV10's median error is 26% (0.53 eV; always guessing the measured median gives 15%), and it binds too strongly in 21. That misses our mark of 10%.", "A harder search from other starts, begun on another potential, was made for 24 random cases of this sort. It changed none of 31 barriers by over 0.03 eV, and 2 more had a value in only one of the searches. Rearranged structures are only met by chance, and it met one over 0.1 eV below the usual search's lowest in 1 of those cases. In one its lowest site was 1.6 eV (20%) higher.", "In 15 random cases on flat metals, two more layers with a finer k-mesh and more vacuum changed barriers by a mean of 0.01 eV (2% of their mean size) and at most 0.03 eV, and adsorption energies by a mean of 0.04 eV (1% or less of their mean size) and at most 0.14 eV. In 1 case the larger cell gave no barrier. In one more the two cells' lowest sites were unlike structures, 2.8 eV apart.", "In 11 random cases on flat metals, a wider cell changed barriers by a mean of 0.01 eV (3% of their mean size) and at most 0.07 eV, and adsorption energies by a mean of 0.04 eV (1% of their mean size) and at most 0.11 eV. In one more the two cells' lowest sites were unlike structures, 1.1 eV apart."], "meanings": "An adsorption energy is from the clean slab and the free atom, and is negative where the atom binds. A barrier for hopping is the highest saddle on the lowest route that was found from the adatom's lowest site to a copy of it, less that site's energy. A structure counts as rearranged, and not as a site, if an atom of the slab has left its place, or if the adatom lies over 2 Å below where it would touch the slab from above (by covalent radii). In an exchange the adatom takes a surface atom's place, and that atom becomes the adatom. Its barrier also counts from the lowest site.", "doubts": ["Some of these results are doubtful; see the notes after them."], "energies_eV": {"barrier for hopping, in the easiest direction": {"r²SCAN+rVV10": 0.48, "PBEsol": 0.443, "RPBE": 0.382}, "barrier for hopping, in any other direction": {"r²SCAN+rVV10": 1.449, "PBEsol": 1.443, "RPBE": 1.174}, "barrier for exchange with a surface atom": {"r²SCAN+rVV10": 1.599, "PBEsol": 1.548, "RPBE": 1.458}, "adsorption energy": {"r²SCAN+rVV10": -4.862, "PBEsol": -5.606, "RPBE": -4.385}}, "agreement_between_methods": ["The barrier for hopping spans 0.098 eV among these 3 methods, or 23% of their mean size.", "The adsorption energy spans 1.221 eV among these 3 methods, or 25% of their mean size.", "Of the easiest hop and exchange, the easiest hop is lower in r²SCAN+rVV10, PBEsol and RPBE.", "They agree on the sign of each energy that more than one of them gives."], "rates_per_second": {"about": "At 25, 100, 250 and 400 °C, for crossing one copy of that saddle from the site that its barrier counts from, by transition-state theory with no tunnelling or recrossing. Every method takes r²SCAN+rVV10's prefactors, which treat the adatom alone, on a held slab, as a quantum harmonic oscillator. The prefactors haven't been checked against measurements, and an error of 0.1 eV in a barrier changes a rate 49-fold at 25 °C and 5.6-fold at 400 °C.", "hopping, in the easiest direction": {"prefactor": "3.4e12, 3.4e12, 3.4e12, 3.4e12 (from vibrations of 3.0, 3.6 and 6.0 THz at the site, and 3.1 and 6.2 THz across the saddle)", "r²SCAN+rVV10": "2.6e4, 1.1e6, 8.0e7, 8.6e8", "PBEsol": "1.1e5, 3.5e6, 1.8e8, 1.6e9", "RPBE": "1.2e6, 2.3e7, 7.0e8, 4.6e9", "fastest_over_slowest": "45, 21, 8.8, 5.4"}, "hopping, in any other direction": {"prefactor": "2.7e12, 2.7e12, 2.7e12, 2.7e12 (from vibrations of 3.0, 3.6 and 6.0 THz at the site, and 3.5 and 6.9 THz across the saddle)", "r²SCAN+rVV10": "8.7e-13, 7.3e-8, 3.0e-2, 3.9e1", "PBEsol": "1.1e-12, 8.8e-8, 3.4e-2, 4.3e1", "RPBE": "3.9e-8, 3.8e-4, 1.3e1, 4.4e3", "fastest_over_slowest": "4.5e4, 5.2e3, 4.5e2, 1.1e2"}, "exchange with a surface atom": {"prefactor": "3.4e12, 3.4e12, 3.4e12, 3.4e12 (assumed to be that for hopping in the easiest direction, so these rates may be tenfold off or more)", "r²SCAN+rVV10": "3.2e-15, 8.6e-10, 1.3e-3, 3.6e0", "PBEsol": "2.3e-14, 4.2e-9, 4.1e-3, 8.7e0", "RPBE": "7.7e-13, 6.9e-8, 3.0e-2, 4.1e1", "fastest_over_slowest": "2.4e2, 80, 23, 11"}}, "routes_in_r²SCAN+rVV10": {"barrier for hopping, in the easiest direction": "The route runs along the close-packed rows. On the corrected potential the route has 1 move, of 2.7 Å, and advances by (2.7, 0.0) Å.", "barrier for hopping, in any other direction": "The route runs across the close-packed rows. On the corrected potential the route has 1 move, of 4.5 Å, and advances by (0.0, 4.5) Å.", "barrier for exchange with a surface atom": "On the corrected potential the Mo atom that is pushed out ends 4.4 Å from where the adatom was, across the close-packed rows."}, "sites_and_saddles_in_r²SCAN+rVV10": {"lowest site": {"nearest_neighbours_A": "1 Mo at 2.36, 2 Mo at 2.56, 1 Mo at 2.64", "height_over_the_clean_slab's_outermost_atom_A": 0.97, "most_displaced_atom_of_the_slab": "Mo, by 0.06 Å", "adatom's_Bader_charge_e": -0.49, "adatom's_Hirshfeld_moment_muB": 0.01, "cell's_moment_muB": 0.11, "change_in_the_work_function_eV": 0.05, "atoms_around_the_adatom_A": "Ni 0.00 0.00 0.00; Mo 1.08 0.00 -2.10; Mo -0.77 2.25 -0.94; Mo -0.77 -2.25 -0.94; Mo -1.70 0.00 -2.03; Mo 1.95 2.19 -0.95; Mo 1.95 -2.19 -0.95; Mo 0.07 2.22 -3.32; Mo 0.07 -2.22 -3.32"}, "saddle of the hop in the easiest direction": {"energy_over_the_lowest_site_eV": 0.48, "nearest_neighbours_A": "1 Mo at 2.35, 2 Mo at 2.55", "height_over_the_clean_slab's_outermost_atom_A": 1.14, "most_displaced_atom_of_the_slab": "Mo, by 0.08 Å", "adatom's_Bader_charge_e": -0.39, "adatom's_Hirshfeld_moment_muB": -0.02, "cell's_moment_muB": 0.17, "change_in_the_work_function_eV": 0.04, "adatom's_rough_share_of_the_motion_along_the_path": 0.97, "atoms_around_the_adatom_A": "Ni 0.00 0.00 0.00; Mo -0.44 0.00 -2.31; Mo 0.54 2.22 -1.14; Mo 0.54 -2.22 -1.14; Mo 2.32 0.00 -2.21; Mo -2.14 2.19 -1.12; Mo -2.14 -2.19 -1.12; Mo -3.13 0.00 -2.23; Mo 3.23 2.23 -1.13; Mo 3.23 -2.23 -1.13"}, "saddle of the hop in another direction": {"energy_over_the_lowest_site_eV": 1.449, "nearest_neighbours_A": "1 Mo at 2.33, 1 Mo at 2.35", "height_over_the_clean_slab's_outermost_atom_A": 1.92, "most_displaced_atom_of_the_slab": "Mo, by 0.08 Å", "adatom's_Bader_charge_e": -0.38, "adatom's_Hirshfeld_moment_muB": 0.0, "change_in_the_work_function_eV": -0.04, "adatom's_rough_share_of_the_motion_along_the_path": 0.98, "atoms_around_the_adatom_A": "Ni 0.00 0.00 0.00; Mo 1.37 0.01 -1.88; Mo -1.40 0.01 -1.89; Mo 0.38 -2.21 -3.02; Mo 0.38 2.22 -3.02; Mo -0.55 0.01 -4.30"}, "saddle of the exchange": {"energy_over_the_lowest_site_eV": 1.599, "nearest_neighbours_A": "1 Mo at 2.37, 1 Mo at 2.39, 1 Mo at 2.46, 1 Mo at 2.72", "height_over_the_clean_slab's_outermost_atom_A": 0.45, "most_displaced_atom_of_the_slab": "Mo, by 1.44 Å, with its neighbours 1 Mo at 2.35, 1 Ni at 2.37, 1 Mo at 2.48 Å", "adatom's_Bader_charge_e": -0.53, "adatom's_Hirshfeld_moment_muB": -0.03, "cell's_moment_muB": 0.23, "change_in_the_work_function_eV": 0.02, "adatom's_rough_share_of_the_motion_along_the_path": 0.54, "atoms_around_the_adatom_A": "Ni 0.00 0.00 0.00; Mo -0.07 -2.36 0.13; Mo -1.34 1.20 -1.56; Mo 1.51 1.16 -1.56; Mo 2.48 -1.02 -0.45; Mo 0.48 -1.08 -2.72; Mo -2.83 -1.05 -0.51; Mo -0.30 3.35 -0.45; Mo -2.20 -1.06 -2.86; Mo 1.53 -3.27 -1.54; Mo -1.34 -3.33 -1.60; Mo 2.42 3.38 -0.45"}, "end of the exchange": {"nearest_neighbours_A": "1 Mo at 2.41, 1 Mo at 2.54, 1 Mo at 2.59, 1 Mo at 2.67, 1 Mo at 2.69, 1 Mo at 2.78, 1 Mo at 2.80", "height_over_the_clean_slab's_outermost_atom_A": -0.19, "most_displaced_atom_of_the_slab": "Mo, by 2.42 Å, with its neighbours 2 Mo at 2.46, 1 Mo at 2.52, 1 Ni at 2.59 Å", "place": "in the place of the atom that it pushed out", "adatom's_Bader_charge_e": -0.62, "adatom's_Hirshfeld_moment_muB": 0.05, "cell's_moment_muB": 0.5, "change_in_the_work_function_eV": -0.06, "atoms_around_the_adatom_A": "Ni 0.00 0.00 0.00; Mo 0.77 -0.11 -2.28; Mo -1.06 2.14 -0.87; Mo 0.35 -2.28 1.17; Mo 2.66 -0.15 0.19; Mo -1.10 -2.32 -0.81; Mo -2.77 -0.13 0.17; Mo 1.67 2.06 -0.90; Mo -1.95 -0.09 -2.16; Mo 1.68 -2.31 -0.90; Mo -0.14 2.11 -3.47; Mo 3.47 -0.12 -2.17"}}, "clean_surface": {"work_function_eV": {"r²SCAN+rVV10": 4.17, "PBEsol": 4.17, "RPBE": 3.91}, "top_layer's_d_band_centre_from_the_Fermi_level_eV": {"r²SCAN+rVV10": {"Mo": -0.21}}, "largest_Hirshfeld_moment_of_an_atom_muB": {"r²SCAN+rVV10": 0.22, "PBEsol": 0.0, "RPBE": 0.0}}, "free_atom": {"moment_muB": {"r²SCAN+rVV10": 2.0, "PBEsol": 2.0, "RPBE": 2.0}}, "notes_on_the_results": {"doubts": ["For the saddle of the exchange and end of the exchange, the program warned in r²SCAN+rVV10 that it couldn't confirm the electronic state as the lowest.", "The clean slab is magnetic in r²SCAN+rVV10 (up to 0.22 μB on an atom), but not in PBEsol and RPBE. That magnetism may be an error of the functional, which its values then carry."]}, "run_times": ["r²SCAN+rVV10 relaxation of a bulk metal in the DFT code (1 atoms): 9 s on 8 vCPUs (AMD EPYC).", "r²SCAN+rVV10 relaxation of a clean slab (84 atoms): 2,131 s on 16 vCPUs (AMD EPYC).", "search for sites and paths on the learned potential PET-OMat-S v1.0.0 (85 atoms): 69 s on 8 vCPUs (Intel Xeon).", "r²SCAN+rVV10 single points that steer the search in the DFT code, 4 runs (85 atoms): 68 to 85 s each on one H100.", "search for sites and paths on the learned potential PET-OMat-S v1.0.0, corrected to the DFT points so far, 2 runs (85 atoms): 154 to 238 s each on 8 vCPUs (Intel Xeon).", "r²SCAN+rVV10 points that settle a minimum, and its search for lower states, in the DFT code, 2 runs (85 atoms): 175 to 189 s each on one H100.", "r²SCAN+rVV10 points that settle a saddle, and its search for lower states, in the DFT code, 3 runs (85 atoms): 135 to 211 s each on one H100.", "r²SCAN+rVV10 single point of a clean slab, with the search for lower states, in the DFT code (84 atoms): 144 s on one H100.", "r²SCAN+rVV10 states of a free atom in the DFT code (1 atoms): 150 s on 8 vCPUs (AMD EPYC).", "r²SCAN+rVV10 single points for the adatom's vibrations in the DFT code, 3 runs (85 atoms): 69 to 76 s each on one H100.", "PBEsol relaxation of a bulk metal in the DFT code (1 atoms): 7 s on 8 vCPUs (AMD EPYC).", "PBEsol relaxation of a clean slab, 2 runs (84 atoms): 53 to 301 s each on 16 vCPUs (AMD EPYC).", "PBEsol single point of a clean slab, with the search for lower states, in the DFT code (84 atoms): 290 s on 16 vCPUs (AMD EPYC).", "PBEsol states of a free atom in the DFT code (1 atoms): 58 s on 8 vCPUs (AMD EPYC).", "PBEsol points that settle a minimum, and its search for lower states, in the DFT code (85 atoms): 35 s on one H100.", "PBEsol points that settle a saddle, and its search for lower states, in the DFT code, 3 runs (85 atoms): 39 to 47 s each on one H100.", "RPBE relaxation of a bulk metal in the DFT code (1 atoms): 7 s on 8 vCPUs (AMD EPYC).", "RPBE relaxation of a clean slab, 2 runs (84 atoms): 43 to 375 s each on 16 vCPUs (AMD EPYC).", "RPBE single point of a clean slab, with the search for lower states, in the DFT code (84 atoms): 322 s on 16 vCPUs (AMD EPYC).", "RPBE states of a free atom in the DFT code (1 atoms): 18 s on 8 vCPUs (AMD EPYC).", "RPBE points that settle a minimum, and its search for lower states, in the DFT code (85 atoms): 40 s on one H100.", "RPBE points that settle a saddle, and its search for lower states, in the DFT code, 3 runs (85 atoms): 41 to 60 s each on one H100."]}